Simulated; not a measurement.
{"formula": "Y3WB7", "space_group": "Cmcm", "property": "vacancy", "of": {"defect": "Y vacancy", "site": ["Y", "4c", 0, 0.2436, 0.25], "charge": 0}, "method": {"name": "r²SCAN supercell, relaxed in a fixed cell", "program": "dft", "known_error": "In 25 pure metals the vacancy's energy was 0.3 eV from the measured one on average and up to 1.1 eV off; no alloy or metallic compound was checked, and of magnetic compounds only two oxides, whose O vacancies were 0.3 and 0.9 eV too high."}, "notes": ["It is in a supercell of 66 atoms that repeats every 9.5 Å.", "In the compound the chemical potential of Y is at most its element's, and wherever it is lower, the vacancy costs less by as much.", "An element's sites are numbered in the order in which the structure lists them.", "The values leave out spin–orbit coupling."], "caution": "Some of these results are doubtful; see the notes after them.", "values": {"formation_energy_with_its_atom_put_in_its_element_eV": 4.81, "the_same_with_no_atom_moved_eV": 5.08, "element_as": "hcp Y (space group P6_3/mmc, ferromagnetic in r²SCAN, unlike the real metal; the moments lower that metal by about 40 meV per Y atom)", "change_of_net_moment_muB": null}, "structure": {"cell": {"a": 3.468, "b": 15.999, "c": 9.483}, "sites": [["Y", "4c", 0, 0.2436, 0.25], ["Y", "8f", 0, 0.1066, 0.5602], ["W", "4c", 0, 0.0536, 0.25], ["B", "4c", 0, 0.4563, 0.25], ["B", "8f", 0, 0.2724, 0.5337], ["B", "8f", 0, 0.3655, 0.6473], ["B", "8f", 0, 0.4802, 0.5924]], "relaxed_in": "r²SCAN", "starting_structure": "a measured one from the Crystallography Open Database"}, "ground_state": {"method": "r²SCAN", "program": "dft", "energy_above_hull_meV_per_atom": 0, "magnetic_order": "none"}, "notes_on_the_results": {"notes": ["Of the sites that DFT relaxed, the cheapest is Y1.", "Relaxing moves the nearest atoms: 10 B by 0.01 Å inwards on average; 1 W by 0.02 Å inwards.", "A learned potential (PET-OMat) gave DFT its first guesses, and found no other low minimum by pushing the atoms around this vacancy. Also relaxed: Y2, 0.22 eV higher (its largest move is W's 0.09 Å). That comparison is only on the relaxation's coarser k-points.", "It came out with a moment of 0.5 μB, which isn't settled, since r²SCAN gives false moments to some non-magnetic metals."]}, "run_times": {"this_property": ["The learned potential PET-OMat, relaxations of a supercell with a vacancy (65 atoms, 2 defect positions): 44 s on 16 vCPUs (AMD EPYC).", "r²SCAN relaxation in a fixed cell, 4 runs (3×3×3 k-mesh): from 30 s (65 atoms, 6 steps) to 91 s (65 atoms, spin-polarised, 4 steps) on 16 vCPUs (AMD EPYC), summing to 3.5 min.", "r²SCAN single point, 9 runs: from 14 s (22 atoms, 540 k-points) to 3.3 min (65 atoms, 180 k-points, spin-polarised) on 16 vCPUs (AMD EPYC), summing to 13 min.", "r²SCAN single point (22 atoms, 81 k-points): 12 s on 4 vCPUs (AMD EPYC).", "Together these used 4.5 vCPU-hours.", "Its runs, timed or not, include those on the perfect crystal, but not any shared ones behind its element's energy."]}}